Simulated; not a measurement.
{"formula": "CaMg2Pt", "space_group": "Pnma", "property": "surface energy and work function", "of": {"face": "(1 0 0)", "termination": "2 Mg, with Pt at 0.31 Å beneath it as cut"}, "method": {"name": "r²SCAN on a slab", "program": "dft", "known_error": "In our r²SCAN tests, work functions were 0.2 eV too low on average and up to 0.7 (37 faces of 16 crystals), and five elements' mean surface energies within 21% of measurement; compounds' are untested."}, "notes": ["The surface stress is rough: in our test on one face of a metal, it went from 0.8 to 1.9 N/m with the mesh and the thickness.", "The cut breaks 17.8 Ca–Mg (3.42 to 3.48 Å), 8.9 Mg–Mg (3.27 Å), 8.9 Mg–Pt (2.76 Å) and 4.4 Ca–Pt (2.95 Å) bonds per nm², for the two new faces together.", "The slab is bare and stoichiometric. A learned potential (PET-OMat) chose its cut and starting positions, from which r²SCAN relaxed it. A reconstruction may have been missed, and no other thickness was tried.", "The values leave out spin–orbit coupling."], "structure": {"cell": {"a": 7.917, "b": 7.94, "c": 5.665}, "sites": [["Ca", "4c", 0.0329, 0.25, 0.0964], ["Mg", "8d", 0.165, 0.0576, 0.6036], ["Pt", "4c", 0.3737, 0.25, 0.8871]], "relaxed_in": "r²SCAN", "starting_structure": "a calculated one from the Materials Cloud three-dimensional crystals database, as copied in the data set Massive Atomic Diversity", "slab": {"atoms": 32, "thickness_A": 15.8, "surface_cell": {"a": 5.66, "b": 7.94, "gamma": 90.0}}}, "values": {"surface_energy_J_per_m2": 1.03, "work_function_eV": 3.61, "tensile_surface_stress_averaged_over_directions_N_per_m": 0.1, "outer_atoms_move_out_from_slab_middle_A": {"Mg": -0.02}}, "ground_state": {"method": "r²SCAN", "program": "dft", "energy_above_hull_meV_per_atom": 0, "magnetic_order": "none"}, "notes_on_the_results": {"notes": ["Another cut of this face gives 1.11 J/m²."]}, "run_times": {"this_property": ["The learned potential PET-OMat, first guess at the structure, which DFT may not use (16 atoms): 10 s on 4 vCPUs (AMD EPYC).", "The learned potential PET-OMat, screening and relaxations of candidate slabs, 3 runs (at most 112 atoms): from 58 s (1 face) to 3.3 min (13 faces) on 16 vCPUs (AMD EPYC), summing to 5.3 min.", "r²SCAN relaxation in a fixed cell, 4 runs (cell with vacuum, 4 steps): from 48 s to 87 s (both of those: 32 atoms, 35 k-points) on 16 vCPUs (Intel Xeon), summing to 4.6 min.", "r²SCAN single point, 7 runs: from 13 s (16 atoms, 630 k-points) to 93 s (48 atoms, 42 k-points, cell with vacuum) on 16 vCPUs, summing to 6.8 min.", "Together these used 4.5 vCPU-hours.", "These runs were for 4 cuts of its faces together."]}}